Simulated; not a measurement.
{"formula": "Ag8GeS6", "space_group": "Pna2_1", "property": "the gap and the moments in a hybrid functional", "method": {"name": "a hybrid functional, starting from the crystal as relaxed in r²SCAN", "program": "dft", "settings": {"hybrid": "PBE0"}, "run_in": "PBE0", "as_run": ["The DFT code calculated the crystal as relaxed in r²SCAN, with no atom moved, in PBE0, which has 25% exact exchange at every range, with the rest of exchange and correlation from PBE."], "in_general": "Bands and any moments are made self-consistent in the hybrid from the ground state's magnetic order, with atoms held and without spin–orbit coupling. The less a crystal screens, the more exact exchange it needs. In our tests against 125 nonmagnetic solids' measured gaps, HSE06 was mostly nearer where PBE0 gave under 5 eV, which averaged 0.5 too wide. PBE0 was nearer above. Beyond 6.5 eV both fell short. The DFT code gives the levels and the moments, and our own scripts find the band edges among them."}, "notes": ["The DFT code calculated the crystal as relaxed in r²SCAN, with no atom moved, in PBE0, which has 25% exact exchange at every range, with the rest of exchange and correlation from PBE."], "values": {"band_gap_by_PBE0_in_eV": 2.2}, "structure": {"cell": {"a": 15.187, "b": 7.489, "c": 10.618}, "sites": [["Ag", "4a", 0.0137, 0.0175, 0], ["Ag", "4a", 0.059, 0.2337, 0.2236], ["Ag", "4a", 0.0683, 0.5725, 0.9048], ["Ag", "4a", 0.0911, 0.6064, 0.5825], ["Ag", "4a", 0.1324, 0.2698, 0.7582], ["Ag", "4a", 0.2234, 0.0057, 0.9714], ["Ag", "4a", 0.2305, 0.8765, 0.5755], ["Ag", "4a", 0.2407, 0.6353, 0.7945], ["Ge", "4a", 0.1234, 0.7317, 0.2372], ["S", "4a", 0.004, 0.7274, 0.1164], ["S", "4a", 0.1139, 0.8259, 0.7549], ["S", "4a", 0.1204, 0.2709, -0.0056], ["S", "4a", 0.1217, 0.4942, 0.3631], ["S", "4a", 0.1276, 0.9727, 0.3612], ["S", "4a", 0.2402, 0.7286, 0.1125]], "relaxed_in": "r²SCAN", "starting_structure": "a measured one from the Crystallography Open Database"}, "notes_on_the_results": {"notes": ["Band gap (PBE0): 2.20 eV, direct, at Γ. r²SCAN's own gap is 0.95 eV, and direct."]}, "run_times": {"this_calculation": ["PBE0 single point (60 atoms, 4 k-points): 51 s on 32 vCPUs (AMD EPYC)."]}}